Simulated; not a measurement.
{"formula": "La2Zn6Ga3", "space_group": "P-62m", "property": "plasma frequency and Fermi velocity", "method": {"name": "r²SCAN", "program": "The DFT code and BoltzTraP2 26.3.1", "known_error": "In our tests on 28 metals, its plasma frequencies missed the measured ones by 13% in the median and were mostly too high, most of all in the magnets Fe and FeSn, at 1.7 and 2.6 times the measured."}, "notes": ["BoltzTraP2 interpolated the bands from 228 irreducible k-points. The sums over the Fermi surface are at 300 K, without spin–orbit coupling. The plasma frequency is Drude's, unscreened. All electrons are taken to have one mean free path λ, which isn't calculated. Correlations that make electrons heavier are left out."], "structure": {"cell": {"a": 7.689, "c": 4.197}, "sites": [["La", "2c", "1/3", "2/3", 0], ["Zn", "3f", 0.1886, 0, 0], ["Zn", "3g", 0.7066, 0, 0.5], ["Ga", "3g", 0.3687, 0, 0.5]], "relaxed_in": "r²SCAN", "starting_structure": "a calculated one from the Alexandria database"}, "values": {"plasma_frequency_eV": 3.23, "rms_fermi_velocity_1e5_m_per_s": 3.97, "resistivity_times_mean_free_path_1e-16_ohm_m2": 20.7, "lowest_plasma_frequency_eV": 2.88, "highest_plasma_frequency_eV": 3.82, "resistivity_times_mean_free_path_along_best_axis_1e-16_ohm_m2": 14.4, "resistivity_times_mean_free_path_along_worst_axis_1e-16_ohm_m2": 26.5}, "ground_state": {"method": "r²SCAN", "program": "dft", "energy_above_hull_meV_per_atom": 73, "magnetic_order": "none"}, "notes_on_the_results": {"notes": ["The plasma frequency is 2.88 eV in the ab plane and 3.82 along c, with a root mean square of 3.23. On their own k-mesh, these sums have 0.49 states per eV and atom at the Fermi level.", "The resistivity times λ is 26.5 × 10⁻¹⁶ Ω m² in the ab plane and 14.4 along c, with a harmonic mean of 20.7."]}, "run_times": {"this_property": ["r²SCAN single point with band energies (11 atoms, 250 k-points, bands at 42 k-points): 33 s on 4 vCPUs (Intel Xeon).", "r²SCAN single point with band energies, 4 runs (11 atoms, 250 k-points): from 9 s (bands at 108 k-points) to 26 s (bands at 320 k-points) on 16 vCPUs (AMD EPYC), summing to 75 s.", "BoltzTraP2, band interpolation and Boltzmann transport, 3 runs (11 atoms, 5 bands): from 3 s (42 irreducible k-points) to 5 s (228 irreducible k-points) on 4 vCPUs (AMD EPYC), summing to 12 s.", "Together these used 23 vCPU-minutes."]}}